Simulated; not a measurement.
{"material": "amorphous SiO₂/largely crystalline HfO₂ with an oxide layer of 50% Al and 50% Sc", "family": "dipole layers between amorphous silica and largely crystalline hafnia", "design": {"dopant": "Sc", "codopant": "Al", "share": 50}, "added_cations_1e14_per_cm2": {"Al": 3.63, "Sc": 3.63}, "method": "Learned potentials made this structure. NEP89 quenched the two films, and PET-MAD relaxed them, and then, with every mass set to 25 u, melted the middle of the stack at 5000 K, held it at 3200 K for 4.5 ps, cooled it to 1400 K in 9 ps and then to 100 K, and relaxed it. r²SCAN at 500 eV (PAW, Γ point, dipole correction) then relaxed it for up to 12 steps, towards 0.12 eV/Å. Atoms tagged 0 stayed where the potentials put them, and those tagged 2 moved as one body. The undoped stacks' and crystalline oxides' values were calculated beforehand in the DFT code, with the same PAW files. A threshold shift is the vacuum step of a blank, which is the same stack with a layer of HfO₂, less this stack's.", "check_against_measurements": "This method missed its check: for six elements, differences between mean shifts were 0.32 V off, where 0.25 was allowed and predicting no change gives 0.44. That supports a large change's direction, and not its size. The other quantities are unchecked. Measured with Al alone, in other stacks: +40 mV for each 10¹⁴/cm² (Suarez-Segovia et al., IEEE Electron Device Letters), and +0.12 V for 0.56 nm of its oxide (Zheng et al., IEEE Transactions on Electron Devices, 2022). Measured with Sc alone, in other stacks: −0.05 V for a whole film of its oxide, with fixed charge taken out (Adachi et al., ECS Transactions 11(4), 157, 2007).", "limits": "There is no silicon channel, gate metal or fixed charge, and the layer was put at the interface by hand. The potentials have no explicit long-range electrostatics. PET-MAD's energies favour large dipoles more than r²SCAN's do, so it probably exaggerates differences between layers. The slab's free faces can set its gap. The melt's height is fixed by an assumed volume for each oxide, which the added thickness mostly repeats.", "note": "This is one small glass. Its step scatters from glass to glass by 0.6 to 1.2 V, depending on the layer, so only the mean of many is a prediction. A state's shares are as the DFT code divides it among the atoms, and another division would give other shares.", "zero_of_the_shifts": "The blank only adds HfO₂ to HfO₂, which should shift nothing, yet its vacuum step lies 0.26 ± 0.05 V from that of the stack with no layer, for an unknown cause. So the zero of these shifts is unsure by about that much, and those from the blank were mostly more negative than the measured ones. This layer's mean shift is negative from the blank and positive from the stack with no layer, so the calculation doesn't show which way it moves a threshold.", "threshold_shift_of_all_cells_V": {"mean": -0.108, "standard_error": 0.071, "cells": 127, "mean_from_the_stack_with_no_layer": 0.156}, "r2SCAN": {"vacuum_step_hafnia_less_silica_eV": -0.475, "slab_gap_eV": 3.981, "highest_filled_state_shares": {"O": 0.95, "Si": 0.0, "Hf": 0.04, "Al": 0.01, "Sc": 0.0}, "lowest_empty_state_shares": {"O": 0.41, "Si": 0.01, "Hf": 0.49, "Al": 0.04, "Sc": 0.05}, "threshold_shift_V": -0.908, "largest_force_left_eV_per_angstrom": 0.11, "dopants": {"Al": {"effective_coordination_number": 4.09, "oxygen_bond_angstrom": 1.79, "share_of_its_oxygens_on_Si": 0.2, "share_of_its_oxygens_on_Hf": 0.73}, "Sc": {"effective_coordination_number": 4.61, "oxygen_bond_angstrom": 2.054, "share_of_its_oxygens_on_Si": 0.47, "share_of_its_oxygens_on_Hf": 0.63}}, "Si_O_Si_bridges": 41, "oxygens_on_one_Si": 13, "O_O_bonds": 0}, "structure_from_the_learned_potentials": {"cell_angstrom": [10.5, 10.5, 29.0], "elements": "O O O O O O O O Si O Si O O O Si O Si O O Si O Si O O Si Si Si O O O Si O O O Si O Si O O O Si O O O O O O O O Si Si Si Si O Si O O O O Si O O Si O Si O Si O O O Si Si Hf O O Hf Hf O O O O Hf O O O O O Hf O Hf O O O O Hf O O Hf O Hf O Hf O O O O O O Hf O O O O Hf Hf Hf O Hf O O Hf O O O Hf O Hf O O O Hf Hf O O Hf O Hf O O O Hf O Hf O Al O O O Sc Sc O Al Al O O O Sc O Sc Al O O O O", "tags": "00101010110110110010100000011110010101010110100010100010111100111010101121212222121221211112112121121212221122221211212211212212212211211112121111111111111111111111", "positions_angstrom": [[5.346, 7.885, 5.729], [6.791, 5.822, 6.13], [9.905, 10.039, 12.742], [0.037, 2.566, 6.945], [4.545, 5.142, 11.084], [3.437, 4.273, 8.364], [6.24, 7.288, 10.388], [1.665, 0.792, 5.977], [3.992, 9.284, 11.762], [7.046, 1.595, 10.525], [1.586, 2.216, 6.739], [7.074, 4.855, 9.911], [0.852, 9.454, 10.654], [2.336, 8.826, 7.475], [7.862, 0.44, 9.749], [1.725, 3.387, 10.151], [7.77, 0.373, 6.578], [4.191, 5.452, 6.106], [7.987, 3.086, 12.568], [1.474, 7.513, 7.952], [5.42, 2.423, 12.328], [8.383, 5.905, 6.399], [7.542, 0.557, 8.173], [5.347, 9.317, 7.926], [9.937, 8.491, 6.189], [5.214, 8.133, 9.04], [2.143, 9.734, 6.114], [9.263, 5.802, 12.905], [4.964, 9.204, 13.018], [4.375, 8.851, 10.202], [10.487, 0.13, 11.382], [5.153, 6.782, 8.125], [8.458, 3.424, 8.264], [3.015, 2.851, 12.35], [2.932, 2.97, 9.179], [3.649, 0.367, 11.652], [5.375, 6.476, 6.528], [7.43, 8.459, 12.78], [8.534, 5.994, 8.024], [2.736, 8.3, 11.988], [9.028, 3.075, 6.766], [7.217, 10.113, 15.326], [9.675, 5.047, 10.247], [8.937, 9.77, 6.279], [0.662, 6.879, 11.714], [9.098, 7.178, 5.652], [3.725, 9.862, 5.673], [1.899, 6.135, 7.172], [9.399, 0.524, 10.215], [8.52, 4.809, 9.135], [7.487, 8.215, 11.21], [2.922, 4.879, 6.933], [5.168, 9.394, 6.297], [10.449, 7.977, 7.644], [8.599, 7.135, 16.4], [0.84, 8.941, 5.41], [7.275, 9.484, 10.226], [0.845, 1.474, 11.698], [7.626, 6.263, 15.411], [1.463, 2.961, 11.69], [6.382, 10.398, 5.864], [2.355, 1.893, 8.126], [1.521, 8.02, 10.956], [4.146, 2.291, 9.992], [7.008, 1.923, 12.116], [8.192, 1.866, 6.07], [4.084, 1.895, 11.548], [2.261, 3.598, 6.141], [1.837, 7.337, 9.511], [8.988, 4.465, 5.915], [9.731, 6.2, 11.408], [6.051, 5.615, 10.903], [3.872, 2.357, 23.165], [4.08, 1.895, 18.759], [2.583, 4.11, 23.535], [7.883, 4.608, 13.827], [1.207, 4.109, 22.065], [0.085, 9.359, 21.768], [7.864, 5.852, 21.574], [7.859, 9.354, 21.574], [1.658, 3.08, 17.48], [3.869, 9.357, 23.165], [1.426, 3.647, 15.065], [5.338, 5.858, 21.767], [5.023, 7.607, 23.586], [6.567, 3.962, 19.925], [2.611, 9.357, 21.582], [10.455, 2.646, 16.238], [8.921, 4.449, 19.268], [5.202, 3.609, 18.445], [10.173, 0.912, 15.461], [7.829, 7.606, 23.526], [7.771, 7.844, 17.603], [9.762, 6.232, 17.183], [1.206, 7.61, 22.067], [9.195, 7.019, 19.725], [2.578, 0.607, 23.536], [4.37, 8.354, 17.796], [4.174, 6.919, 19.063], [3.875, 5.857, 23.163], [1.387, 0.753, 19.857], [6.458, 4.109, 22.06], [1.785, 5.875, 17.94], [10.269, 7.61, 23.59], [5.025, 4.108, 23.587], [2.581, 7.61, 23.538], [5.544, 10.101, 17.577], [3.61, 4.275, 19.491], [9.117, 9.357, 23.158], [2.614, 5.861, 21.581], [0.087, 2.36, 21.769], [5.333, 9.36, 21.77], [6.451, 0.83, 19.987], [9.119, 2.358, 23.158], [8.018, 2.271, 19.189], [1.784, 9.305, 19.365], [5.021, 0.609, 23.589], [2.242, 2.593, 19.341], [7.828, 0.61, 23.522], [10.268, 0.608, 23.586], [5.593, 5.638, 15.9], [9.509, 2.384, 17.939], [7.83, 4.111, 23.535], [6.749, 7.731, 19.946], [6.45, 0.609, 22.057], [7.861, 2.366, 21.574], [8.478, 8.892, 19.245], [0.09, 5.86, 21.774], [10.272, 4.107, 23.588], [10.434, 8.968, 18.525], [1.204, 0.609, 22.065], [9.119, 5.856, 23.16], [3.819, 5.334, 14.617], [6.657, 2.168, 17.654], [6.453, 7.609, 22.056], [6.542, 5.571, 12.453], [10.485, 5.668, 19.112], [9.587, 8.209, 15.615], [9.387, 4.0, 15.063], [2.613, 2.355, 21.583], [2.473, 4.807, 16.243], [5.335, 2.36, 21.769], [7.432, 5.894, 19.419], [1.148, 4.221, 19.995], [5.014, 0.439, 19.063], [8.785, 7.375, 10.805], [4.323, 4.246, 16.795], [7.19, 0.618, 12.991], [0.84, 7.61, 16.748], [0.419, 5.094, 14.062], [1.401, 6.342, 15.334], [2.875, 5.942, 19.672], [6.994, 0.36, 16.975], [1.5, 7.313, 19.975], [0.721, 4.113, 12.436], [6.394, 5.289, 17.764], [9.246, 10.004, 14.571], [6.108, 4.145, 14.562], [4.648, 4.482, 13.068], [6.494, 9.684, 13.673], [2.399, 8.702, 17.448], [3.783, 9.742, 19.314], [4.906, 7.443, 16.144], [8.203, 0.144, 18.256]]}, "structure_after_r2SCAN": {"cell_angstrom": [10.5, 10.5, 29.0], "elements": "O O O O O O O O Si O Si O O O Si O Si O O Si O Si O O Si Si Si O O O Si O O O Si O Si O O O Si O O O O O O O O Si Si Si Si O Si O O O O Si O O Si O Si O Si O O O Si Si Hf O O Hf Hf O O O O Hf O O O O O Hf O Hf O O O O Hf O O Hf O Hf O Hf O O O O O O Hf O O O O Hf Hf Hf O Hf O O Hf O O O Hf O Hf O O O Hf Hf O O Hf O Hf O O O Hf O Hf O Al O O O Sc Sc O Al Al O O O Sc O Sc Al O O O O", "tags": "00101010110110110010100000011110010101010110100010100010111100111010101121212222121221211112112121121212221122221211212211212212212211211112121111111111111111111111", "positions_angstrom": [[5.346, 7.885, 5.729], [6.791, 5.822, 6.13], [9.817, 9.916, 12.612], [0.037, 2.566, 6.945], [4.482, 5.086, 10.944], [3.437, 4.273, 8.364], [6.18, 7.272, 10.374], [1.665, 0.792, 5.977], [3.905, 9.204, 11.722], [6.912, 1.489, 10.502], [1.586, 2.216, 6.739], [7.068, 4.858, 9.892], [0.79, 9.409, 10.544], [2.336, 8.826, 7.475], [7.808, 0.398, 9.74], [1.687, 3.363, 10.105], [7.77, 0.373, 6.578], [4.191, 5.452, 6.106], [7.876, 3.0, 12.459], [1.474, 7.513, 7.952], [5.308, 2.337, 12.302], [8.383, 5.905, 6.399], [7.542, 0.557, 8.173], [5.347, 9.317, 7.926], [9.937, 8.491, 6.189], [5.214, 8.133, 9.04], [2.143, 9.734, 6.114], [9.142, 5.701, 12.863], [4.883, 9.039, 12.956], [4.305, 8.822, 10.163], [10.428, 0.07, 11.303], [5.153, 6.782, 8.125], [8.458, 3.424, 8.264], [2.91, 2.784, 12.296], [2.932, 2.97, 9.179], [3.564, 0.287, 11.67], [5.375, 6.476, 6.528], [7.402, 8.407, 12.76], [8.534, 5.994, 8.024], [2.633, 8.257, 11.954], [9.028, 3.075, 6.766], [7.087, 9.883, 15.257], [9.685, 5.009, 10.222], [8.937, 9.77, 6.279], [0.574, 6.862, 11.703], [9.098, 7.178, 5.652], [3.725, 9.862, 5.673], [1.899, 6.135, 7.172], [9.344, 0.535, 10.171], [8.52, 4.809, 9.135], [7.451, 8.16, 11.189], [2.922, 4.879, 6.933], [5.168, 9.394, 6.297], [10.449, 7.977, 7.644], [8.356, 6.892, 16.274], [0.84, 8.941, 5.41], [7.259, 9.418, 10.185], [0.805, 1.391, 11.636], [7.371, 6.037, 15.292], [1.371, 2.896, 11.617], [6.382, 10.398, 5.864], [2.355, 1.893, 8.126], [1.432, 7.979, 10.92], [4.099, 2.218, 9.984], [6.882, 1.826, 12.088], [8.192, 1.866, 6.07], [3.984, 1.806, 11.53], [2.261, 3.598, 6.141], [1.807, 7.28, 9.502], [8.988, 4.465, 5.915], [9.675, 6.134, 11.406], [5.984, 5.581, 10.842], [3.515, 1.956, 22.986], [3.761, 1.509, 18.536], [2.226, 3.709, 23.356], [7.707, 4.5, 13.742], [0.849, 3.708, 21.886], [-0.273, 8.958, 21.589], [7.507, 5.451, 21.395], [7.501, 8.953, 21.394], [1.386, 2.712, 17.31], [3.511, 8.956, 22.986], [1.205, 3.352, 14.911], [4.98, 5.457, 21.588], [4.665, 7.206, 23.407], [6.236, 3.58, 19.759], [2.253, 8.956, 21.403], [10.213, 2.344, 16.08], [8.611, 4.068, 19.147], [4.906, 3.211, 18.266], [10.005, 0.597, 15.317], [7.471, 7.205, 23.347], [7.511, 7.638, 17.43], [9.464, 5.935, 17.058], [0.848, 7.209, 21.888], [8.861, 6.65, 19.572], [2.22, 0.206, 23.357], [4.156, 7.98, 17.723], [3.849, 6.484, 18.896], [3.517, 5.456, 22.984], [1.074, 0.361, 19.682], [6.1, 3.708, 21.881], [1.474, 5.473, 17.816], [9.912, 7.209, 23.411], [4.667, 3.707, 23.408], [2.223, 7.209, 23.359], [5.316, 9.743, 17.43], [3.299, 3.864, 19.315], [8.76, 8.956, 22.978], [2.257, 5.46, 21.402], [-0.271, 1.959, 21.59], [4.976, 8.958, 21.591], [6.108, 0.47, 19.828], [8.762, 1.957, 22.979], [7.746, 1.942, 19.047], [1.509, 8.922, 19.219], [4.663, 0.208, 23.41], [1.942, 2.195, 19.174], [7.47, 0.209, 23.343], [9.91, 0.207, 23.407], [5.346, 5.348, 15.786], [9.198, 2.091, 17.726], [7.473, 3.71, 23.356], [6.398, 7.354, 19.735], [6.093, 0.208, 21.878], [7.504, 1.965, 21.395], [8.192, 8.536, 19.14], [-0.268, 5.459, 21.594], [9.914, 3.706, 23.409], [10.165, 8.585, 18.367], [0.846, 0.208, 21.886], [8.761, 5.455, 22.981], [3.602, 5.092, 14.499], [6.383, 1.807, 17.508], [6.096, 7.208, 21.877], [6.418, 5.543, 12.401], [10.172, 5.301, 18.969], [9.382, 7.906, 15.469], [9.168, 3.766, 14.949], [2.255, 1.954, 21.404], [2.238, 4.464, 16.137], [4.977, 1.958, 21.59], [7.115, 5.506, 19.282], [0.829, 3.82, 19.818], [4.714, 0.082, 18.875], [8.722, 7.292, 10.776], [4.09, 3.881, 16.607], [7.047, 0.526, 12.974], [0.592, 7.297, 16.648], [0.217, 4.851, 14.012], [1.215, 6.037, 15.258], [2.541, 5.521, 19.503], [6.784, 0.03, 16.907], [1.164, 6.919, 19.808], [0.576, 4.044, 12.303], [6.136, 4.909, 17.608], [9.086, 9.711, 14.414], [5.922, 3.959, 14.385], [4.492, 4.387, 12.933], [6.369, 9.568, 13.634], [2.173, 8.313, 17.335], [3.517, 9.374, 19.183], [4.683, 7.148, 16.038], [7.973, -0.154, 18.222]]}, "run_times": ["melt and quench of 2 cells with the learned potential PET-MAD, 64 runs (164 atoms): 2,060 to 5,225 s each on 4 vCPUs (AMD EPYC, Intel Xeon).", "r²SCAN relaxation, 128 runs (164 atoms): 98 to 963 s each on 16 vCPUs (AMD EPYC, Intel Xeon).", "HSE06 single point, 4 runs (164 atoms): 377 to 1,376 s each on 16 vCPUs (AMD EPYC, Intel Xeon)."]}